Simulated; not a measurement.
{"formula": "CuIn2PS2", "space_group": "I-4m2", "property": "point defect", "of": {"defect": "In on Cu's site"}, "method": {"name": "r²SCAN supercell at one k-point, searched from several starting structures in PBEsol, corrected for its size, and set against HSE06's band edges", "program": "VASP 6.6.1, with our DFT code for the band edges and the permittivity, and pydefect 0.10.1 for the correction", "known_error": "This sort of defect wasn't checked systematically, but donors' levels deeper than 0.1 eV were 0.4 eV from measured ones on average, and anion vacancies' 0.6 eV; formation energies were 0.5 eV off for Schottky and Frenkel pairs, nearly all in halides, and a like calculation of neutral oxygen vacancies was 0.8 eV off."}, "notes": ["Charges from +2 to 0 were calculated, in a supercell of 54 atoms whose images lie 12.0 Å apart. There, at one mean-value k-point, away from Γ, VASP relaxed eight defect structures with PBEsol, and then, with r²SCAN, the best at each charge that the defect held. A relaxation stops, often at its first step in the second functional, once it is predicted to gain under 4 meV more in the first or 8 meV in the second, and that gain is counted. One that runs out of steps may have up to 50 meV left. The size correction (after Kumagai and Oba) uses a static permittivity of 11.1 to 11.8 by axis, from our DFT code's perturbation theory with r²SCAN. That functional gives this crystal a direct gap of only 0.22 eV, so the permittivity is a rough one, from a coarse k-mesh that avoids the points of high symmetry.", "The remaining notes are on the crystal's structure and ground state.", "r²SCAN puts Cu's and Ag's filled d levels too high, so such a compound's gap is typically 0.6 to 1.1 eV too narrow, and can close."], "caution": "Some of these results are doubtful; see the notes after them.", "values": {"host_band_gap_eV": 0.98, "stable_charges": [2, 1, 0], "further_charges_may_be_stable": true, "transition_levels": [{"charges": "+2/+1", "above_valence_band_eV": 0.93, "below_conduction_band_eV": 0.04, "kind": "shallow donor"}, {"charges": "+1/0", "above_valence_band_eV": 0.97, "below_conduction_band_eV": 0.01, "kind": "shallow donor"}], "formation_energy_with_fermi_level_at_valence_band_top_eV": {"+2": -0.82, "+1": 0.11, "0": 1.08}, "formation_energy_with_fermi_level_in_mid_gap_eV": 0.16, "growth_for_these_energies": {"favours_the_defect": "most", "chemical_potentials_from_elements_at_0_K_eV": {"In": -0.25, "Cu": 0.0}, "in_equilibrium_with": ["the phases into which the crystal would decompose, in its place", "solid CuInS₂ from the Materials Project", "solid InS from the Materials Project"]}, "opposite_growth": {"chemical_potentials_from_elements_at_0_K_eV": {"In": -0.54, "Cu": -0.08}, "in_equilibrium_with": ["the phases into which the crystal would decompose, in its place", "solid InP from the Materials Project", "solid Cu₂P from Alexandria", "solid CuP₂ from the Materials Project"], "adds_to_formation_energy_eV": 0.22}}, "structure": {"cell": {"a": 4.039, "c": 16.707}, "sites": [["Cu", "2a", 0, 0, 0], ["In", "4e", 0, 0, 0.3409], ["P", "2c", 0, 0.5, 0.25], ["S", "4f", 0, 0.5, 0.5699]], "relaxed_in": "r²SCAN", "starting_structure": "a calculated one, made by putting other elements into a structure from the Materials Project or the Crystallography Open Database and relaxing it with the learned potential PET-OMat"}, "ground_state": {"method": "r²SCAN", "program": "our DFT code", "energy_above_hull_meV_per_atom": 16, "magnetic_order": "none"}, "notes_on_the_results": {"notes": ["Aligned by the mean electrostatic potential, HSE06's valence-band top lies 0.64 eV below r²SCAN's, and its conduction-band bottom 0.10 eV above r²SCAN's, whose gap is 0.24 eV with the supercell's settings. Unless it is said below, a deep level stays put while those edges move, so its depth changes by that edge's shift.", "The level (+2/+1) is shallow: no deeper state of its electron was found by a search that began in PBEsol, and a hydrogen-like model with a calculated band mass of 0.11 free-electron masses binds it by roughly 0.044 eV. The level (+1/0) is shallow: no deeper state of its electron was found by a search that began in PBEsol, and a hydrogen-like model with a calculated band mass of 0.11 free-electron masses binds it by roughly 0.011 eV.", "At a charge of +2, it has 4 S at 2.48 Å, where Cu had 4 S at 2.33 Å.", "At a charge of 0 it or the atoms near it can rearrange, but the best such structure that was found misses being stable by 0.62 eV where it comes nearest: it has 4 S at 2.72 to 2.83 Å, where Cu had 4 S at 2.33 Å, and lies 0.7 Å off the site.", "These energies put the crystal 16 meV per atom above its competing phases of other formulas, which is within the functional's error, so it is taken as level with them, which narrows the chemical potentials' range or fixes them.", "No run was made at a negative charge, since the search stops where PBEsol shows no level of the defect's own for more electrons, so such a state isn't ruled out.", "With the Fermi level less than 0.41 eV above the valence-band top its energy is below zero, so it would form until it had pushed the Fermi level back.", "With so narrow a gap in r²SCAN the bands are far from parabolic, so the band mass is rough, and so is a shallow level's depth. Only the nearest neighbours are listed, so longer bonds may be left out."]}, "run_times": {"this_property": ["Our DFT code, r²SCAN single point (6 atoms, 64 k-points): 7 s on 4 vCPUs (AMD EPYC).", "Our DFT code, HSE06 single point with band energies, 2 runs (6 atoms, 147 k-points): 39 s (bands at 1 k-point) and 53 s (bands at 3 k-points) on 16 vCPUs (AMD EPYC).", "Our DFT code, HSE06 single point (6 atoms, 147 k-points): 48 s on 16 vCPUs (Intel Xeon).", "Our DFT code, r²SCAN single point with band energies (6 atoms, 147 k-points, bands at 4 k-points): 7 s on 4 vCPUs (AMD EPYC).", "Our DFT code, r²SCAN DFPT permittivity and Born charges with their ground state (6 atoms, 64 k-points): 2.6 min on 4 vCPUs (AMD EPYC).", "Our DFT code, r²SCAN DFPT Γ-point phonons with their ground state (6 atoms, 64 k-points): 11 min on 4 vCPUs (AMD EPYC).", "pydefect, finite-size charge corrections, 10 runs: 2 to 4 s each on 4 vCPUs, summing to 24 s.", "Its runs, timed or not, include those on the perfect crystal, and any on an element, but not those behind its hull of competing phases."]}}